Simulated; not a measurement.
{"material": "amorphous SiO₂/largely crystalline HfO₂ with an oxide layer of 75% La and 25% Nb", "family": "dipole layers between amorphous silica and largely crystalline hafnia", "design": {"dopant": "Nb", "codopant": "La", "share": 75}, "added_cations_1e14_per_cm2": {"La": 5.44, "Nb": 1.81}, "method": "Learned potentials made this structure. NEP89 quenched the two films, and PET-MAD relaxed them, and then, with every mass set to 25 u, melted the middle of the stack at 5000 K, held it at 3200 K for 4.5 ps, cooled it to 1400 K in 9 ps and then to 100 K, and relaxed it. r²SCAN at 500 eV (PAW, Γ point, dipole correction) then relaxed it for up to 12 steps, towards 0.12 eV/Å. Atoms tagged 0 stayed where the potentials put them, and those tagged 2 moved as one body. The undoped stacks' and crystalline oxides' values were calculated beforehand in the DFT code, with the same PAW files. A threshold shift is the vacuum step of a blank, which is the same stack with a layer of HfO₂, less this stack's.", "check_against_measurements": "This method missed its check: for six elements, differences between mean shifts were 0.32 V off, where 0.25 was allowed and predicting no change gives 0.44. That supports a large change's direction, and not its size. The other quantities are unchecked. No measured shift was compared for Nb.", "limits": "There is no silicon channel, gate metal or fixed charge, and the layer was put at the interface by hand. The potentials have no explicit long-range electrostatics. PET-MAD's energies favour large dipoles more than r²SCAN's do, so it probably exaggerates differences between layers. The slab's free faces can set its gap. The melt's height is fixed by an assumed volume for each oxide, which the added thickness mostly repeats.", "note": "This is one small glass. Its step scatters from glass to glass by 0.6 to 1.2 V, depending on the layer, so only the mean of many is a prediction. A state's shares are as the DFT code divides it among the atoms, and another division would give other shares.", "zero_of_the_shifts": "The blank only adds HfO₂ to HfO₂, which should shift nothing, yet its vacuum step lies 0.26 ± 0.05 V from that of the stack with no layer, for an unknown cause. So the zero of these shifts is unsure by about that much, and those from the blank were mostly more negative than the measured ones.", "threshold_shift_of_all_cells_V": {"mean": -0.548, "standard_error": 0.065, "cells": 128, "mean_from_the_stack_with_no_layer": -0.283}, "r2SCAN": {"vacuum_step_hafnia_less_silica_eV": -2.272, "slab_gap_eV": 3.73, "highest_filled_state_shares": {"O": 0.94, "Si": 0.04, "Hf": 0.0, "La": 0.02, "Nb": 0.0}, "lowest_empty_state_shares": {"O": 0.39, "Si": 0.0, "Hf": 0.61, "La": 0.0, "Nb": 0.0}, "threshold_shift_V": 0.85, "largest_force_left_eV_per_angstrom": 0.118, "dopants": {"La": {"effective_coordination_number": 5.81, "oxygen_bond_angstrom": 2.424, "share_of_its_oxygens_on_Si": 0.45, "share_of_its_oxygens_on_Hf": 0.52}, "Nb": {"effective_coordination_number": 4.3, "oxygen_bond_angstrom": 1.903, "share_of_its_oxygens_on_Si": 0.3, "share_of_its_oxygens_on_Hf": 0.4}}, "Si_O_Si_bridges": 42, "oxygens_on_one_Si": 12, "O_O_bonds": 0}, "structure_from_the_learned_potentials": {"cell_angstrom": [10.5, 10.5, 29.0], "elements": "O O Si O O O O O O Si Si O Si Si Si O O O Si O O O Si O O O Si Si O O Si O O O Si O Si O O Si O O O O O Si O Si O Si Si O O Si Si Si O O O O O Si O O O O Si Si O O O O Hf Hf O Hf O O Hf O Hf O O Hf Hf O Hf O Hf O O O O O O Hf O O O O O Hf O Hf O O Hf Hf O O Hf O O O O O O O O O Hf O O O O Hf O O Hf Hf Hf O O Hf O Hf Hf O O O O O Hf O La La O O O La O O O Nb O O La O O O Nb La La O O O", "tags": "1000010001111101010001000001111010010001110111011001110010010001001010101112121211112221212222111111221111212121222121221211221211112222222211221111111111111111111111", "positions_angstrom": [[5.088, 4.494, 9.952], [2.27, 1.735, 8.2], [4.449, 5.534, 6.003], [8.019, 7.15, 5.01], [8.524, 3.012, 6.235], [8.411, 1.154, 14.492], [5.318, 6.712, 5.262], [0.569, 9.319, 8.45], [6.514, 10.289, 7.5], [3.212, 10.241, 10.255], [9.145, 6.212, 11.412], [5.952, 8.4, 9.552], [1.836, 2.192, 9.689], [0.133, 7.486, 13.449], [6.81, 8.898, 8.318], [6.609, 1.11, 11.794], [5.598, 1.404, 5.637], [8.33, 9.073, 8.934], [6.651, 0.181, 5.902], [6.735, 7.722, 7.208], [9.37, 0.597, 7.654], [1.106, 6.105, 13.484], [8.494, 4.187, 7.347], [1.124, 5.967, 8.126], [9.398, 8.479, 6.701], [2.342, 7.92, 6.979], [1.857, 1.486, 6.613], [0.048, 2.436, 11.968], [4.626, 9.986, 11.081], [10.134, 2.872, 15.654], [9.959, 1.539, 14.713], [7.057, 4.287, 8.048], [2.996, 5.454, 11.585], [2.818, 5.676, 5.909], [5.484, 4.293, 8.392], [3.054, 1.386, 10.434], [4.62, 2.615, 6.135], [8.17, 0.663, 5.466], [8.886, 5.684, 6.931], [6.462, 7.702, 10.927], [10.129, 7.459, 11.901], [5.152, 6.812, 11.325], [1.88, 10.378, 6.381], [9.276, 7.676, 14.325], [0.57, 1.716, 10.598], [0.294, 4.724, 9.002], [4.791, 5.529, 7.598], [1.951, 4.9, 12.719], [6.69, 8.856, 12.051], [1.972, 9.331, 7.614], [1.638, 6.504, 6.659], [8.682, 5.375, 12.719], [1.175, 8.554, 14.145], [4.622, 5.263, 11.317], [9.27, 1.555, 6.331], [6.573, 7.714, 5.588], [9.992, 5.465, 10.208], [0.367, 1.914, 6.054], [4.869, 4.063, 5.403], [5.186, 10.206, 13.639], [4.868, 2.918, 7.737], [9.285, 6.987, 6.049], [3.149, 9.836, 8.606], [5.248, 4.467, 12.555], [9.59, 3.572, 8.375], [6.321, 9.27, 5.116], [5.854, 10.286, 12.123], [9.541, 9.507, 7.957], [2.271, 9.339, 11.192], [3.066, 2.214, 5.815], [1.555, 3.798, 9.479], [0.346, 6.641, 5.658], [4.84, 4.307, 19.903], [8.62, 4.43, 19.845], [10.221, 0.347, 20.293], [3.202, 0.641, 22.453], [6.674, 0.289, 20.21], [8.452, 9.733, 21.974], [4.819, 9.452, 19.847], [6.7, 7.328, 23.987], [1.384, 9.596, 19.85], [3.508, 1.859, 16.56], [8.576, 5.825, 18.331], [6.578, 1.291, 18.324], [10.201, 5.889, 22.464], [3.198, 4.514, 23.938], [8.455, 3.224, 23.56], [5.0, 5.567, 18.356], [4.953, 8.476, 23.558], [7.173, 8.131, 19.725], [1.453, 7.005, 22.171], [4.95, 1.759, 22.167], [4.952, 7.007, 22.169], [3.199, 9.765, 23.921], [0.352, 1.576, 13.353], [8.56, 9.531, 19.87], [10.414, 5.72, 16.302], [3.126, 3.111, 20.119], [1.614, 2.94, 18.127], [2.064, 7.865, 17.3], [10.2, 7.327, 23.987], [3.202, 5.888, 22.464], [10.112, 8.49, 16.834], [1.415, 4.244, 19.864], [3.155, 0.358, 20.318], [10.262, 5.647, 20.326], [6.701, 5.891, 22.461], [3.238, 1.686, 18.595], [10.205, 2.074, 23.98], [8.287, 0.013, 18.101], [8.452, 8.478, 23.559], [5.156, 2.698, 18.738], [8.457, 4.483, 21.981], [1.456, 1.758, 22.162], [1.447, 9.73, 21.973], [4.753, 0.22, 18.377], [6.704, 9.77, 23.93], [7.909, 2.815, 18.674], [4.957, 9.731, 21.975], [10.206, 4.517, 23.938], [3.335, 6.84, 18.501], [3.202, 2.071, 23.987], [10.216, 3.164, 19.857], [10.266, 8.37, 19.514], [4.947, 4.481, 21.981], [4.951, 3.224, 23.562], [7.272, 7.398, 16.547], [6.702, 4.517, 23.932], [10.423, 6.836, 17.937], [6.672, 6.791, 18.326], [1.421, 9.376, 16.112], [3.005, 8.321, 19.9], [8.45, 7.008, 22.17], [10.204, 0.639, 22.454], [6.702, 2.077, 23.983], [1.452, 8.474, 23.558], [6.702, 0.642, 22.455], [3.204, 7.325, 23.99], [10.201, 9.768, 23.929], [8.453, 1.758, 22.167], [6.249, 0.726, 16.338], [1.579, 5.614, 18.353], [1.454, 3.223, 23.56], [1.452, 4.479, 21.979], [7.126, 2.894, 12.992], [8.243, 9.447, 15.697], [6.44, 4.552, 15.008], [0.956, 3.792, 12.162], [4.51, 6.715, 14.098], [10.086, 1.726, 18.003], [4.898, 2.37, 14.316], [6.714, 5.28, 20.264], [0.006, 0.342, 15.731], [4.615, 0.935, 15.335], [3.26, 5.663, 20.295], [1.633, 0.112, 18.099], [8.442, 5.655, 15.086], [3.757, 5.125, 16.218], [3.137, 10.022, 15.235], [7.778, 6.805, 10.72], [4.651, 4.984, 14.579], [3.376, 8.607, 13.047], [1.659, 4.223, 16.064], [4.998, 8.055, 18.384], [2.815, 4.254, 13.931], [9.015, 2.748, 11.872]]}, "structure_after_r2SCAN": {"cell_angstrom": [10.5, 10.5, 29.0], "elements": "O O Si O O O O O O Si Si O Si Si Si O O O Si O O O Si O O O Si Si O O Si O O O Si O Si O O Si O O O O O Si O Si O Si Si O O Si Si Si O O O O O Si O O O O Si Si O O O O Hf Hf O Hf O O Hf O Hf O O Hf Hf O Hf O Hf O O O O O O Hf O O O O O Hf O Hf O O Hf Hf O O Hf O O O O O O O O O Hf O O O O Hf O O Hf Hf Hf O O Hf O Hf Hf O O O O O Hf O La La O O O La O O O Nb O O La O O O Nb La La O O O", "tags": "1000010001111101010001000001111010010001110111011001110010010001001010101112121211112221212222111111221111212121222121221211221211112222222211221111111111111111111111", "positions_angstrom": [[5.124, 4.42, 9.962], [2.27, 1.735, 8.2], [4.449, 5.534, 6.003], [8.019, 7.15, 5.01], [8.524, 3.012, 6.235], [8.391, 0.92, 14.256], [5.318, 6.712, 5.262], [0.569, 9.319, 8.45], [6.514, 10.289, 7.5], [3.164, 10.238, 10.231], [9.05, 6.148, 11.277], [5.89, 8.385, 9.495], [1.823, 2.179, 9.674], [0.044, 7.392, 13.254], [6.81, 8.898, 8.318], [6.574, 0.949, 11.656], [5.598, 1.404, 5.637], [8.324, 9.071, 8.938], [6.651, 0.181, 5.902], [6.735, 7.722, 7.208], [9.37, 0.597, 7.654], [1.076, 6.077, 13.19], [8.494, 4.187, 7.347], [1.124, 5.967, 8.126], [9.398, 8.479, 6.701], [2.342, 7.92, 6.979], [1.857, 1.486, 6.613], [0.04, 2.315, 11.917], [4.55, 9.88, 11.07], [10.052, 2.669, 15.48], [9.914, 1.334, 14.541], [7.057, 4.287, 8.048], [2.982, 5.355, 11.452], [2.818, 5.676, 5.909], [5.484, 4.293, 8.392], [3.035, 1.382, 10.449], [4.62, 2.615, 6.135], [8.17, 0.663, 5.466], [8.886, 5.684, 6.931], [6.424, 7.608, 10.807], [9.966, 7.448, 11.739], [5.092, 6.773, 11.242], [1.88, 10.378, 6.381], [9.207, 7.469, 14.159], [0.519, 1.669, 10.501], [0.303, 4.703, 8.967], [4.791, 5.529, 7.598], [1.938, 4.831, 12.589], [6.752, 8.738, 11.916], [1.972, 9.331, 7.614], [1.638, 6.504, 6.659], [8.589, 5.292, 12.567], [1.065, 8.458, 13.963], [4.608, 5.22, 11.274], [9.27, 1.555, 6.331], [6.573, 7.714, 5.588], [9.993, 5.414, 10.168], [0.367, 1.914, 6.054], [4.869, 4.063, 5.403], [5.245, 9.931, 13.552], [4.868, 2.918, 7.737], [9.285, 6.987, 6.049], [3.149, 9.836, 8.606], [5.22, 4.493, 12.567], [9.59, 3.572, 8.375], [6.321, 9.27, 5.116], [5.853, 10.116, 12.032], [9.541, 9.507, 7.957], [2.16, 9.362, 11.118], [3.066, 2.214, 5.815], [1.556, 3.787, 9.475], [0.346, 6.641, 5.658], [4.903, 3.933, 19.579], [8.66, 4.103, 19.506], [10.268, -0.072, 19.951], [3.269, 0.215, 22.107], [6.769, -0.022, 19.933], [8.519, 9.307, 21.628], [4.934, 8.971, 19.476], [6.767, 6.902, 23.641], [1.511, 9.096, 19.476], [3.525, 1.675, 16.336], [8.606, 5.526, 18.005], [6.633, 0.958, 18.067], [10.268, 5.463, 22.118], [3.265, 4.089, 23.592], [8.522, 2.798, 23.214], [5.124, 5.124, 18.003], [5.02, 8.05, 23.212], [6.994, 7.89, 19.413], [1.52, 6.579, 21.826], [5.017, 1.334, 21.821], [5.019, 6.581, 21.823], [3.266, 9.339, 23.575], [0.396, 1.39, 13.24], [8.601, 9.15, 19.55], [10.501, 5.498, 15.951], [3.181, 2.734, 19.836], [1.634, 2.564, 17.887], [1.891, 7.685, 17.332], [10.267, 6.901, 23.641], [3.269, 5.462, 22.118], [10.061, 8.237, 16.576], [1.459, 3.863, 19.543], [3.18, -0.054, 19.993], [10.318, 5.281, 20.004], [6.768, 5.465, 22.115], [3.287, 1.305, 18.348], [10.272, 1.648, 23.635], [8.302, -0.35, 17.804], [8.519, 8.053, 23.213], [5.194, 2.304, 18.483], [8.524, 4.057, 21.635], [1.523, 1.333, 21.816], [1.514, 9.304, 21.628], [4.821, -0.181, 18.074], [6.771, 9.345, 23.584], [7.946, 2.501, 18.375], [5.024, 9.306, 21.629], [10.273, 4.091, 23.592], [3.375, 6.377, 18.042], [3.269, 1.645, 23.641], [10.238, 2.817, 19.613], [10.248, 7.969, 19.26], [5.014, 4.055, 21.636], [5.018, 2.798, 23.216], [7.273, 7.126, 16.27], [6.769, 4.092, 23.586], [10.478, 6.56, 17.627], [6.678, 6.451, 18.007], [1.344, 9.161, 15.95], [3.146, 7.904, 19.619], [8.517, 6.582, 21.824], [10.271, 0.214, 22.108], [6.769, 1.651, 23.637], [1.519, 8.049, 23.212], [6.769, 0.216, 22.109], [3.271, 6.899, 23.644], [10.268, 9.343, 23.583], [8.52, 1.333, 21.821], [6.286, 0.534, 16.086], [1.565, 5.223, 18.021], [1.521, 2.797, 23.214], [1.519, 4.053, 21.633], [7.014, 2.713, 12.862], [8.157, 9.21, 15.414], [6.262, 4.452, 15.042], [0.98, 3.647, 12.155], [4.69, 6.823, 14.019], [10.112, 1.34, 17.827], [4.845, 2.017, 14.012], [6.772, 4.954, 19.962], [-0.023, 0.141, 15.557], [4.612, 0.668, 15.133], [3.326, 5.265, 19.906], [1.66, -0.202, 17.816], [8.442, 5.415, 14.906], [3.508, 5.431, 16.102], [3.097, 9.781, 15.078], [7.682, 6.654, 10.524], [4.612, 5.121, 14.509], [3.265, 8.524, 12.89], [1.641, 3.872, 15.874], [4.974, 7.641, 17.919], [2.854, 4.294, 13.831], [9.013, 2.662, 11.927]]}, "run_times": ["melt and quench of 2 cells with the learned potential PET-MAD, 64 runs (166 atoms): 2,450 to 6,468 s each on 4 vCPUs (AMD EPYC, Intel Xeon).", "r²SCAN relaxation, 128 runs (166 atoms): 124 to 1,191 s each on 16 vCPUs (AMD EPYC, Intel Xeon).", "HSE06 single point, 4 runs (166 atoms): 526 to 824 s each on 16 vCPUs (AMD EPYC, Intel Xeon)."]}